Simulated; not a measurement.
{"formula": "Sc8C4N", "space_group": "R-3m", "property": "electron–phonon coupling and superconductivity", "method": {"name": "An attempt at harmonic phonons and their coupling to the electrons by linear response in r²SCAN, without spin–orbit coupling, and then at the isotropic Eliashberg equations, with an assumed μ* of 0.13, the conventional value (arXiv:cond-mat/9604124), which we take at the phonons' root mean square energy", "program": "dft", "known_error": "In our tests on 39 superconductors it gave 0.3 to 5.5 times the measured transition temperature, and typically 1.3 times, on 20 its λ was typically 1.5 times the value inferred from experiment, and a few metals that hardly superconduct, or don't, got transitions of up to 12 K."}, "notes": ["The DFT code relaxed the crystal again in r²SCAN, where its volume is the same. Linear response gave its harmonic phonons and their coupling to the electrons, on a mesh that stands for a supercell 11 Å wide. The electrons' smearing of 0.4 eV, with which the phonons were calculated, can hide a weak charge-density wave. For the sums over the Fermi surface, the phonons and their coupling were interpolated onto a much denser mesh.", "The remaining notes are on the crystal's structure and ground state.", "r²SCAN can give a metal moments that are too large, or that the real one lacks, and can choose the wrong order."], "caution": "Some of these results are doubtful; see the notes after them.", "values": {"electron_phonon_coupling_lambda": null, "superconducting_temperature_K": null}, "structure": {"cell": {"a": 6.624, "c": 16.251}, "sites": [["Sc", "6c", 0, 0, 0.2607], ["Sc", "18h", 0.1608, 0.8392, 0.589], ["C", "3a", 0, 0, 0], ["C", "9e", 0.5, 0, 0], ["N", "3b", 0, 0, 0.5]], "relaxed_in": "r²SCAN", "starting_structure": "a calculated one from the Alexandria database"}, "ground_state": {"method": "r²SCAN", "program": "dft", "energy_above_hull_meV_per_atom": 36, "magnetic_order": "ferromagnetic", "kind_of_order_is_decided_in_this_method": false}, "notes_on_the_results": {"notes": ["No value is given. The ground state has moments, which a run in PBEsol didn't keep, and this calculation is of the crystal without them.", "It is a semimetal or a poor metal, with a plasma energy of 1.1 eV in r²SCAN, whose few carriers depend too much on the functional and the mesh. The run for the linear response has 8.5 times as many states at the Fermi level as the ground state's, so its coupling could be that of another state. Relaxed again, its volume is the same. The run's numbers follow all the same. They may be far off.", "Coupling: λ = 0.75, with 1.76 states per eV per atom at r²SCAN's Fermi level. The density of states is averaged over much less than 0.1 eV, and a mean over that range differs from it. The phonons that couple have a logarithmic mean of 30.3 meV and a root mean square of 37.0 meV, so λ⟨ω²⟩ = 1031 meV². That product goes inversely as the mass of the atoms that move, so it weighs light atoms most, and compares the strength of scattering only between crystals of like masses. The highest phonon is 79.5 meV.", "Phonons under 29.6 meV give half of λ. By wavevector, the 42% of the zone that couples most strongly gives half. The three lowest of the 39 branches give 16%. By the atoms that move, Sc gives 0.54, C gives 0.16 and N gives 0.05.", "Transition: the isotropic Eliashberg equations give 10.6 K with an assumed repulsion of μ* = 0.13 at the phonons' root mean square energy, 13.9 K with 0.10 and 7.7 K with 0.16. McMillan's formula gives 11.4 K, and Allen and Dynes's 11.8 K.", "The anisotropic equations, which let the gap vary over the Fermi surface as it can in a clean crystal, and follow the density of states away from the Fermi level, give 13.6 K. At a quarter of that temperature, the middle 90% of the states at the Fermi level have gaps of 1.89 to 2.55 meV, a spread of 31% of their mean.", "The coupling makes the electrons 1 + λ = 1.75 times as heavy, and with that their heat capacity over the temperature is γ = 94.34 mJ/(mol K²) per formula unit. The bands alone give a plasma energy of E = 1.1 eV and a Fermi speed of v = 0.07 × 10⁶ m/s, in the mean over directions. Without defects, the London penetration depth is then ħc√(1 + λ)/E = 236 nm. Mitrović's fit gives a superconducting gap of Δ = 1.66 meV for the isotropic transition, and so a coherence length of ħv/(πΔ(1 + λ)) = 4.69 nm.", "With an eighth of the points on the mesh for the Fermi surface, λ comes out within 1%, and the transition within 0.1 K. The density of states on the mesh for the Fermi surface is 6% above the converged one, so λ is probably about as much too high. The figure that is given for the states at the Fermi level is the converged one, and not the mesh's. The phonons' own mesh wasn't refined. The phonons were calculated directly at none of the wavevectors that would double the primitive cell, so an instability there could be missed.", "The Fermi level lies on a narrow peak, where the density of states is 205% above its mean over about 0.2 eV either way. The smeared phonons don't feel that peak, and scattering would wash it out, so λ may be too high. Spin fluctuations are left out, and if they are strong here they would lower the transition, or remove it."]}, "run_times": {"this_property": ["r²SCAN single point, 2 runs (13 atoms): 13 s (4×4×4 k-mesh) and 28 s (432 k-points) on 4 vCPUs (Intel Xeon).", "r²SCAN relaxation (13 atoms, 6×6×6 k-mesh, 4 steps): 13 s on 16 vCPUs (Intel Xeon).", "r²SCAN DFPT electron–phonon coupling with its ground state, Boltzmann resistivity and Eliashberg equations (13 atoms, 243 k-points, 9-point q-mesh, 4,608-point fine k- and q-mesh): 1.7 h on 60 vCPUs (Intel Xeon).", "Together these used 104 vCPU-hours."]}}